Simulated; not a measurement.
{"formula": "Sc2TaWC4", "space_group": "P2/m", "property": "Bader charges", "method": {"name": "r²SCAN, with Bader's analysis of the density", "program": "our DFT code", "known_error": "In our tests on over 100 crystals, our DFT code's and VASP's mean charges of an element differed by 0.01 e in the median, and by about 0.3 e at most, in perchlorates, where our DFT code's match a calculation with all the electrons."}, "notes": ["Sites are numbered by element in the order of the structure's list, and are given only where an element's atoms differ by 0.05 e or more.", "A Bader charge is not an oxidation state: in a salt it's usually smaller, and in an alloy it also counts how the atoms share the space.", "Our own script averages the atoms' charges, and gives any maximum of the density on a bond between two like atoms of a non-metal or metalloid to those atoms.", "Electrons between the atoms, as in an electride, count as an atom's unless the density has a maximum there.", "The values leave out spin–orbit coupling."], "values": {"mean_charges_e": {"Sc": 1.72, "Ta": 2.09, "W": 1.84, "C": -1.84}, "charges_of_unlike_sites_e": {"C1": -1.87, "C2": -1.81}, "mean_basin_volumes_Å3": {"Sc": 8.8, "Ta": 10.7, "W": 11.5, "C": 12.8}}, "structure": {"cell": {"a": 5.468, "b": 3.155, "c": 5.58, "beta": 109}, "sites": [["Sc", "1a", 0, 0, 0], ["Sc", "1e", 0.5, 0.5, 0], ["Ta", "1f", 0, 0.5, 0.5], ["W", "1g", 0.5, 0, 0.5], ["C", "2m", 0.248, 0, 0.7326], ["C", "2n", 0.2598, 0.5, 0.2682]], "relaxed_in": "r²SCAN", "starting_structure": "a calculated one from the Alexandria database"}, "ground_state": {"method": "r²SCAN", "program": "our DFT code", "energy_above_hull_meV_per_atom": 0, "magnetic_order": "none"}, "run_times": {"this_property": ["Our DFT code, r²SCAN single point with Bader charges (8 atoms, 1,008 k-points): 10 s on 16 vCPUs (AMD EPYC)."]}}